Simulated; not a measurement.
{"formula": "Zn14GaAl", "space_group": "P4/mmm", "property": "relaxed structure and formation energy", "method": {"name": "r²SCAN", "program": "dft", "known_error": "On alloys and other crystals with few anions or none in our tests, it missed measured formation enthalpies by 0.05 eV per atom and volumes by 1.5% on average. Its competing phases and elements may have used any of our builds. Put on one zero, their energies agreed within 0.13 meV per atom in nine of ten, but about one magnetic run in fifty ended in another state."}, "notes": ["A learned potential took the relaxation's first steps, and DFT finished it. No distortion of lower symmetry was looked for, except any that an order of spins or orbitals brings, so the crystal may be unstable against one.", "The hull is built from a list of measured and predicted phases of these elements, in the same method. Most of those were relaxed by a learned potential and then loosely by DFT, which in a few left the potential's cell as it was.", "The states at the Fermi level are averaged over about 0.1 eV.", "A label such as Zn1 counts that element's sites, in the structure's order.", "The formation energy is relative to hcp Zn, α-Ga and fcc Al."], "caution": "Some of these results are doubtful; see the notes after them.", "structure": {"cell": {"a": 5.493, "c": 7.78}, "sites": [["Zn", "1a", 0, 0, 0], ["Zn", "1c", 0.5, 0.5, 0], ["Zn", "2e", 0, 0.5, 0.5], ["Zn", "2f", 0, 0.5, 0], ["Zn", "8r", 0.251, 0.251, 0.2457], ["Ga", "1b", 0, 0, 0.5], ["Al", "1d", 0.5, 0.5, 0.5]], "relaxed_in": "r²SCAN", "before_relaxation": {"source": "a calculated one from the Alexandria database", "space_group": "P4/mmm", "cell": {"a": 5.582, "c": 7.939}, "sites": [["Zn", "1a", 0, 0, 0], ["Zn", "1c", 0.5, 0.5, 0], ["Zn", "2e", 0, 0.5, 0.5], ["Zn", "2f", 0, 0.5, 0], ["Zn", "8r", 0.2515, 0.2515, 0.2477], ["Ga", "1b", 0, 0, 0.5], ["Al", "1d", 0.5, 0.5, 0.5]]}}, "values": {"formation_energy_eV_per_atom": 0.043, "energy_above_hull_meV_per_atom": 43, "cohesive_energy_eV_per_atom": 1.65, "band_gap_eV": 0.0, "states_at_fermi_level_per_eV_per_atom": 0.31, "unenhanced_sommerfeld_coefficient_mJ_per_K2_per_mol_of_atoms": 0.72, "density_g_per_cm3": 7.16, "volume_Å3_per_atom": 14.67, "magnetic_order": "none", "dimensions_of_bonding": 3, "is_polar": false, "nearest_neighbours_Å": {"Zn–Zn": 2.72, "Zn–Al": 2.75, "Zn–Ga": 2.75}, "neighbours": {"Zn1, Zn2 and Zn4": "12 Zn at 2.72 to 2.75 Å [cuboctahedron]", "Zn3": "2 Ga at 2.75 Å, 2 Al at 2.75 Å and 8 Zn at 2.77 Å [cuboctahedron]", "Zn5": "10 Zn at 2.72 to 2.77 Å, 1 Al at 2.77 Å and 1 Ga at 2.78 Å [cuboctahedron]", "Ga": "12 Zn (4 at 2.75 and 8 at 2.78 Å) [cuboctahedron]", "Al": "12 Zn (4 at 2.75 and 8 at 2.77 Å) [cuboctahedron]"}, "shortest_distances_of_other_pairs_Å": {"Ga–Al": 3.88}, "lowest_mixture_of_other_formulas": [{"formula": "Zn", "share_of_atoms": 0.875}, {"formula": "Al", "share_of_atoms": 0.062}, {"formula": "Ga", "share_of_atoms": 0.062}], "energy_above_that_mixture_meV_per_atom": 43}, "notes_on_the_results": {"notes": ["In a separate calculation of its elastic constants at 0 K, a strain lowered the structure's energy, so it came out mechanically unstable. These values are for it undistorted.", "Another structure of this formula, one built by analogy in space group P-6m2, lies 10 meV per atom below the crystal. That structure has a formation energy of 0.033 eV per atom and 15.1 Å³ per atom, and is listed with 16 atoms in its primitive cell. On its own mesh of k-points, that structure's gap is zero in r²SCAN.", "No lower state came from starting with parallel spins."]}, "run_times": {"relaxation_and_ground_state": ["The learned potential PET-MAD, first guess at the structure, which DFT may not use (16 atoms): 17 s on 4 vCPUs (AMD EPYC).", "r²SCAN single point, 4 runs (16 atoms): from 9 s (150 k-points, light settings) to 17 s (150 k-points, spin-polarised, light settings) on 4 vCPUs (AMD EPYC), summing to 54 s.", "r²SCAN single point (16 atoms, 864 k-points): 15 s on 16 vCPUs (AMD EPYC).", "r²SCAN relaxation, 2 runs (16 atoms): 10 s (150 k-points, 6 steps) and 24 s (864 k-points, 5 steps) on 16 vCPUs (AMD EPYC).", "r²SCAN single point with band energies (16 atoms, 245 k-points, bands at 100 k-points): 15 s on 16 vCPUs (AMD EPYC).", "Together these used 22 vCPU-minutes."]}}